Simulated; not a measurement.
{"formula": "Fe4SnP12", "space_group": "Im-3", "property": "magnetic ground state among collinear orders", "method": {"name": "r²SCAN", "program": "dft", "known_error": "On metals of V to Ni other than oxides and halides in our tests, it told rightly whether a magnet has a net moment or is an antiferromagnet in 82 of 96, made strong magnets' net moments 14% too large on average, and gave moments to 13 of 22 that have no magnetic order. Its competing phases and elements may have used any of our builds. Put on one zero, their energies agreed within 0.13 meV per atom in nine of ten, but about one magnetic run in fifty ended in another state."}, "notes": ["The moments are spins alone, and a site's is that within a sphere whose radius is about 0.4 of its atom's shortest bond.", "The values with spin–orbit coupling rest on a further run, with no atom moved and the spins started along c. All the others leave it out.", "r²SCAN puts the magnetic metals Cr, Fe and Co too low in energy beside many of their compounds, so one that has been made can seem unstable, most of all where that element is among its competing phases. r²SCAN puts grey tin, the reference for Sn, about 0.1 eV per atom too far below white tin, the metal (against the real difference in Mehl et al., arXiv:2010.07168). So a metal's formation energy can be about 0.1 eV too high for each Sn atom, as our fit to measured intermetallics also finds, with a wide scatter. That changes its energy above the hull only where elemental Sn is a competing phase.", "Plain r²SCAN's moments in the antiferromagnetic metals that we tested were about right where the measured ones are large, but 1 to 2 μB too high where those are about 2 μB or less. Plain r²SCAN also gives moments, small or large, to many metals that have no magnetic order."], "caution": "Some of these results are doubtful; see the notes after them.", "structure": {"cell": {"a": 7.826}, "sites": [["Fe", "8c", 0.25, 0.25, 0.25], ["Sn", "2a", 0, 0, 0], ["P", "24g", 0, 0.147, 0.3538]], "relaxed_in": "r²SCAN", "starting_structure": "a calculated one from the Alexandria database"}, "values": {"magnetic_order": "antiferromagnetic", "kind_of_order_is_decided_in_this_method": true, "net_moment_μB_per_formula_unit": 0.0, "site_moments_μB": {"Fe": [0.69, -0.69]}, "with_spin_orbit": {"sizes_of_spin_moments_μB": {"Fe": 0.69}}, "without_it_on_the_same_k_points": {"sizes_of_spin_moments_μB": {"Fe": 0.69}}, "list_of_orders": [{"order": "the ground state's order (spins opposed in all of the Fe–Fe pairs at 3.91 Å)", "energy_meV_per_magnetic_atom": -16.7}, {"order": "parallel spins (0.6 μB on only 3/4 of the Fe)", "energy_meV_per_magnetic_atom": -3.3}, {"order": "parallel spins (0.5 μB on Fe)", "energy_meV_per_magnetic_atom": 0}, {"order": "spins opposed in 2/3 of the Fe–Fe pairs at 3.91 Å", "energy_meV_per_magnetic_atom": 12.1}]}, "ground_state": {"method": "r²SCAN", "program": "dft", "energy_above_hull_meV_per_atom": 124}, "notes_on_the_results": {"notes": ["By their coarse meshes of k-points, the list's energies can be several meV off.", "Spins are opposed in all of the Fe–Fe pairs at 3.91 Å and in none at 5.53 Å. The spins form alternating (111) layers, 2.3 Å apart.", "This is the lowest state found from 11 collinear starts. The list's distances and energies, per Fe, are from rougher runs with fewer k-points, on the structure relaxed from parallel spins. With the two compared states relaxed and with the full k-points, this state lies 11.6 meV per Fe below parallel spins. The list leaves out further states, from +17.2 up.", "The ground state's bands, in r²SCAN, touch or overlap only slightly, and that functional can close a real gap."]}}